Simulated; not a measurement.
{"title": "Co-reactant's ligand exchange, on α-cristobalite SiO₂(101) with 4.9 single silanols per nm²: first Si(nPr)Cl₃ binds at O–H and loses Cl as HCl; and in this step H₂O replaces the grafted group's Cl with OH, releasing HCl", "sort": "co-reactant's ligand exchange", "process": "Steps of this sort occur in a co-reactant's half-cycle of atomic layer deposition. These molecules and this surface are one of many combinations that were calculated for comparison, and need not be a working process.", "equation": "O–Si(nPr)Cl₂* + H₂O → O–Si(nPr)Cl(OH)* + HCl", "notation": "A star marks what is bound to the surface. The atoms before a grafted atom count the surface's hydrogens that its ligands have taken, and it may be bonded to more. nPr is propyl.", "surface": "α-cristobalite SiO₂(101) with 4.9 single silanols per nm², carrying the product of O–H* + Si(nPr)Cl₃ → O–Si(nPr)Cl₂* + HCl. Its Si atom is bonded to one O of the face's own", "molecules": ["Si(nPr)Cl₃, trichloro(propyl)silane", "H₂O, water", "HCl, hydrogen chloride"], "series": [{"series": "on several surfaces: first Si(nPr)Cl₃ binds at X–H and loses Cl as HCl; and in this step H₂O replaces the grafted group's Cl with OH, releasing HCl", "what_changes": "the surface", "here": "α-cristobalite SiO₂(101) with 4.9 single silanols per nm²"}, {"series": "on α-cristobalite SiO₂(101) with 4.9 single silanols per nm²: first Si(nPr)L₃ binds at O–H and loses L as HL; and in this step H₂O replaces the grafted group's L with OH, releasing HL", "what_changes": "the ligand L", "here": "Cl"}, {"series": "on α-cristobalite SiO₂(101) with 4.9 single silanols per nm²: first a precursor of Si binds at O–H and loses Cl as HCl; and in this step H₂O replaces the grafted group's Cl with OH, releasing HCl", "what_changes": "the rest of the precursor", "here": "Si(nPr)Cl₃"}, {"series": "on α-cristobalite SiO₂(101) with 4.9 single silanols per nm²: first Si(nPr)Cl₃ binds at O–H and loses Cl as HCl; and in this step H₂O replaces the grafted group's L with OH, releasing HL", "what_changes": "which ligand L reacts", "here": "Cl"}, {"series": "on α-cristobalite SiO₂(101) with 4.9 single silanols per nm²: first Si(nPr)Cl₃ binds at O–H and loses Cl as HCl; and in this step H₂O replaces the grafted group's Cl with OH, releasing HCl, with or without a helper, whose own adsorption counts in energies from the gas", "what_changes": "the helping molecule", "here": "none"}], "method": {"slab": "The slab was cut from the bulk crystal, with two sheets of tetrahedra. Its lowest layers are held at the bulk's places, and their cut bonds are capped with H. Its top was annealed with the learned potential PET-MAD-S 1.6, and r²SCAN+rVV10 then chose among several forms. The cell has r²SCAN+rVV10's own lattice constants. For this record DFT relaxed all but the 40 held atoms of the slab's 124 (Si₃₃C₃H₂₂O₆₄Cl₂), in a periodic cell of 12.86 by 12.86 Å at 99° (1.63 nm²) that is 25 Å high.", "dft": "Plane-wave PAW DFT in our DFT code, with a cutoff of 540 eV (around which the plane waves fade out), the Γ point alone, Gaussian smearing of 0.01 eV and a dipole correction. Each gas is one molecule in a box, at the same cutoff. Structures were converged on r²SCAN+rVV10's own forces, to 0.03 eV/Å unless a doubt says otherwise, by our optimiser, in which a learned potential only chooses the next point. Each energy is then a single point with a search for lower electronic states, magnetic ones included. The values in HSE06-D3(BJ), rev-vdW-DF2, RPBE and ωB97M-V are such single points on r²SCAN+rVV10's structures, and not those methods' own minima or saddles. RPBE has no dispersion term, so can put a state that dispersion binds, as it does a large adsorbed molecule, far too high.", "search": "Paths were searched with the potential PET-MAD (PET-MAD-S 1.6, learned from r²SCAN without spin), with D3(BJ) added. From 6 choices of reacting atoms it relaxed 264 poses with the bonds half made, tried to climb from 42 of them to saddles, and drove the bonds from 20 other starts, and found 47 paths, repeats included. The choices were of these sorts: at the grafted Si, with the molecule's hydrogen going straight to the Cl; at the grafted Si, with the molecule's proton passed on by an OH bonded to one Si. A second learned potential made 185 further searches for saddles and relaxed 200 poses of the adsorbed gas. 10 of the lowest paths were then tried in DFT. The record gives one that runs downhill from the gas if there is one, and otherwise the lowest, preferring those without side reactions. Each saddle has a negative curvature in DFT, and was followed down on both sides. A lower path, or another reaction altogether, may exist. Any barrier between the gas and the path's start wasn't searched for in DFT.", "clusters": "A value “on a cluster” is the slab's in ωB97M-V, plus the named method's less ωB97M-V's on CH10Cl2O3Si2, which is cut from each structure around the reacting atoms, with H on its 5 cut bonds. A gas is its own cluster. Those runs are our DFT code's, all-electron and scalar-relativistic, with the functionals in x2c-TZVPPall with added diffuse functions, and with no counterpoise correction. CCSD(T) is on restricted Hartree–Fock orbitals, with a frozen core and frozen natural orbitals, in x2c-TZVPPall, and MP2 adds the step to x2c-QZVPPall with diffuse functions, without extrapolating. Whatever the cluster leaves out, such as most of a molecule's binding by dispersion, stays the hybrid's. As a test of the cut, the change from r²SCAN+rVV10 to ωB97M-V in the barrier differs by 0.05 eV between cluster and slab, or 6% of that value.", "zero_point_terms": "They are harmonic, from the vibrations of 13 atoms at and around the reacting bonds, with all the others held. Each is for r²SCAN+rVV10's own states, and needn't suit a method whose value is between others.", "warnings": "The optimiser's points go through the program's interface for dynamics, which can warn of a trajectory's energy whenever the search jumps to an unrelated structure. A real change of electronic state at a given structure shows against its single point, and is then listed as a doubt."}, "known_errors": ["This sort of step missed our check against measurements. Against 4 measured apparent activation energies, of silanes with silica's OH and of water with Al–CH₃, with zero-point terms added, r²SCAN+rVV10 was off by 0.27 eV on average (31% of their mean size), and too low in 2. On the same structures the error was 0.26 eV (30%) in HSE06-D3(BJ), 0.28 eV (33%) in rev-vdW-DF2, 0.48 eV (56%) in RPBE. Of 5 differences over 0.3 eV between those cases, r²SCAN+rVV10 had the right sign in 3, and was off by 0.45 eV (55%) on average. One reference was measured in supercritical CO₂, and one is our slope through two measured rates. No barrier of a metal precursor, or on a nitride, was checked. As a rough test of energies, one molecule's ligand exchanges in r²SCAN+rVV10 released this share of a whole cycle's measured heat, which includes the film's condensation: 72% for Al₂O₃.", "In 97 random steps of this kind, searched with one potential, a second search with twice the tries found a path more than 0.1 eV lower, or one with no barrier, in 16, where barriers averaged 0.9 eV. Three slower ones hadn't ended, and neither search can find a mechanism that wasn't among its routes.", "On our structures, mostly of non-metals, VASP's single points repeated 133 of r²SCAN+rVV10's barriers to 0.008 eV on average (1% of their mean size), and 159 reaction energies to 0.012 eV (1%). A finer k-mesh moved such values by under 0.01 eV on average (under 1%), and by 0.17 eV at most.", "Energies are electronic ones, extrapolated to no smearing, with no zero-point, thermal or entropy terms and no spin–orbit coupling. They hold for this slab and coverage, and the slab's size wasn't varied for this case."], "reacting_bonds": {"site_and_mechanism": "at the grafted Si, with the molecule's proton passed on by an OH bonded to one Si", "bonds_to_form": ["Si112–O125", "H126–O104", "H108–Cl123"], "bonds_to_break": ["O125–H126", "O104–H108", "Si112–Cl123"]}, "outcome": "Two saddles were found on the path.", "values": [{"quantity": "barrier", "definition": "The energy of saddle 1 less that of the adsorbed complex. It's the path's largest rise from a minimum to a later saddle. The path itself starts 0.26 eV above the latter, and no barrier between those two was calculated. In CCSD(T) on a cluster, another of the path's saddles or minima gives a larger value, which is the one given.", "eV": {"r²SCAN+rVV10": 0.78, "CCSD(T) on a cluster": 0.86, "HSE06-D3(BJ)": 0.83, "rev-vdW-DF2": 0.82, "RPBE": 0.95, "ωB97M-V": 0.76}, "agreement": "The slab's 4 methods with dispersion span 0.07 eV, or 9% of r²SCAN+rVV10's value.", "zero_point_term_to_add_eV": {"r²SCAN+rVV10": 0.02}}, {"quantity": "saddle's energy from the gas", "definition": "The energy of saddle 1 less that of the reactants apart. It's negative where the saddle lies below the gas's level. In CCSD(T) on a cluster, another of the path's saddles or minima gives a larger value, which is the one given.", "eV": {"r²SCAN+rVV10": 0.04, "CCSD(T) on a cluster": 0.19, "HSE06-D3(BJ)": 0.1, "rev-vdW-DF2": 0.12, "RPBE": 0.5, "ωB97M-V": 0.08}, "agreement": "The slab's 4 methods with dispersion agree on the sign, and span 0.08 eV. RPBE, without dispersion, has the same sign as r²SCAN+rVV10.", "zero_point_term_to_add_eV": {"r²SCAN+rVV10": 0.13}}, {"quantity": "reverse barrier", "definition": "The energy of saddle 1 less that of the path's end. It's the largest such rise on the way back from the path's end. In CCSD(T) on a cluster, another of the path's saddles or minima gives a larger value, which is the one given.", "eV": {"r²SCAN+rVV10": 0.85, "CCSD(T) on a cluster": 0.86, "HSE06-D3(BJ)": 0.86, "rev-vdW-DF2": 0.85, "RPBE": 0.95, "ωB97M-V": 0.75}, "agreement": "The slab's 4 methods with dispersion span 0.11 eV, or 13% of r²SCAN+rVV10's value.", "zero_point_term_to_add_eV": {"r²SCAN+rVV10": 0.09}}, {"quantity": "adsorption energy", "definition": "The energy of the adsorbed complex less that of the reactants apart. It's negative where the gas binds, before it reacts. Only places near the reacting sites were searched.", "eV": {"r²SCAN+rVV10": -0.74, "CCSD(T) on a cluster": -0.67, "HSE06-D3(BJ)": -0.73, "rev-vdW-DF2": -0.7, "RPBE": -0.45, "ωB97M-V": -0.68}, "agreement": "The slab's 4 methods with dispersion agree on the sign, and span 0.06 eV, or 8% of r²SCAN+rVV10's value. RPBE, without dispersion, has the same sign as r²SCAN+rVV10.", "zero_point_term_to_add_eV": {"r²SCAN+rVV10": 0.11}}, {"quantity": "reaction energy", "definition": "The energy of the products apart less that of the reactants apart. It's negative where the step releases energy. The surface after was relaxed from this path's end, and may not be in its lowest form.", "eV": {"r²SCAN+rVV10": -0.31, "CCSD(T) on a cluster": -0.31, "HSE06-D3(BJ)": -0.24, "rev-vdW-DF2": -0.27, "RPBE": -0.31, "ωB97M-V": -0.29}, "agreement": "The slab's 4 methods with dispersion agree on the sign, and span 0.07 eV, or 23% of r²SCAN+rVV10's value. RPBE, without dispersion, has the same sign as r²SCAN+rVV10.", "zero_point_term_to_add_eV": {"r²SCAN+rVV10": -0.02}}, {"quantity": "reaction energy to the lowest product found", "definition": "The same equation's energy, to the lowest product of a separate search over sites and conformers, which a learned potential proposed and DFT relaxed. No path to that product was calculated. This case's series take this value. Its route or site, before it relaxed: at the grafted Si, with the molecule's hydrogen going straight to the Cl. In it Si112 is bonded to O98, O125, C115 and Cl123; O125 is bonded to H127 and Si112. It's the lower of the two in r²SCAN+rVV10, but in RPBE the product of the plain reaction energy lies lower.", "eV": {"r²SCAN+rVV10": -0.37, "HSE06-D3(BJ)": -0.27, "rev-vdW-DF2": -0.33, "RPBE": -0.22, "ωB97M-V": -0.36}, "agreement": "The slab's 4 methods with dispersion agree on the sign, and span 0.10 eV, or 27% of r²SCAN+rVV10's value. RPBE, without dispersion, has the same sign as r²SCAN+rVV10."}, {"quantity": "reaction energy before anything leaves", "definition": "The energy of the path's end less that of the reactants apart.", "eV": {"r²SCAN+rVV10": -0.81, "CCSD(T) on a cluster": -0.67, "HSE06-D3(BJ)": -0.76, "rev-vdW-DF2": -0.73, "RPBE": -0.45, "ωB97M-V": -0.67}, "agreement": "The slab's 4 methods with dispersion agree on the sign, and span 0.14 eV, or 17% of r²SCAN+rVV10's value. RPBE, without dispersion, has the same sign as r²SCAN+rVV10.", "zero_point_term_to_add_eV": {"r²SCAN+rVV10": 0.04}}, {"quantity": "desorption energy of what leaves", "definition": "The energy of the products apart less that of the path's end. It includes the surface's relaxation afterwards, and no barrier to it was searched for.", "eV": {"r²SCAN+rVV10": 0.5, "CCSD(T) on a cluster": 0.36, "HSE06-D3(BJ)": 0.51, "rev-vdW-DF2": 0.46, "RPBE": 0.13, "ωB97M-V": 0.37}, "agreement": "The slab's 4 methods with dispersion agree on the sign, and span 0.14 eV, or 28% of r²SCAN+rVV10's value. RPBE, without dispersion, has the same sign as r²SCAN+rVV10.", "zero_point_term_to_add_eV": {"r²SCAN+rVV10": -0.05}}], "rate_constants": {"about": "log₁₀ of rates in s⁻¹ over one saddle at one site, by harmonic transition-state theory. Each takes its method's energies, and r²SCAN+rVV10's quantum vibrations of the atoms that the zero-point terms cover, with those under 50 cm⁻¹ raised to that. The spread is that of the methods with dispersion. It isn't the whole error, since tunnelling, other paths, anharmonic motion and the other atoms' entropy are left out. None is given where a barrier is too low for the theory, or from a molecule that the method binds by under 3kT. They haven't been checked against measurements, and aren't rates of growth or etching.", "tables": [{"of": "From the gas over saddle 1. It's for a free site and an ideal gas at 1 Torr, and holds while adsorbed molecules mostly desorb again. None is given where they would mostly fill the site. In CCSD(T) on a cluster another saddle or minimum gives a larger rise, so there the step is probably slower.", "rates": [{"celsius": 100, "log10_per_second": {"r²SCAN+rVV10": -0.3, "CCSD(T) on a cluster": -1.7, "HSE06-D3(BJ)": -1.1, "rev-vdW-DF2": -1.3, "RPBE": -6.5, "ωB97M-V": -0.8}, "spread_in_decades": 1.4}, {"celsius": 200, "log10_per_second": {"r²SCAN+rVV10": 0.1, "CCSD(T) on a cluster": -1.0, "HSE06-D3(BJ)": -0.6, "rev-vdW-DF2": -0.7, "RPBE": -4.8, "ωB97M-V": -0.3}, "spread_in_decades": 1.1}, {"celsius": 300, "log10_per_second": {"r²SCAN+rVV10": 0.4, "CCSD(T) on a cluster": -0.5, "HSE06-D3(BJ)": -0.2, "rev-vdW-DF2": -0.3, "RPBE": -3.7, "ωB97M-V": 0.0}, "spread_in_decades": 0.9}, {"celsius": 400, "log10_per_second": {"r²SCAN+rVV10": 0.6, "CCSD(T) on a cluster": -0.2, "HSE06-D3(BJ)": 0.1, "rev-vdW-DF2": 0.0, "RPBE": -2.9, "ωB97M-V": 0.3}, "spread_in_decades": 0.8}]}, {"of": "From the adsorbed complex over saddle 1. The molecule can desorb instead, so this doesn't rank gases by how readily they react. In CCSD(T) on a cluster another saddle or minimum gives a larger rise, so there the step is probably slower.", "rates": [{"celsius": 100, "log10_per_second": {"r²SCAN+rVV10": 1.3, "CCSD(T) on a cluster": 0.9, "HSE06-D3(BJ)": 0.6, "rev-vdW-DF2": 0.9, "RPBE": -0.9, "ωB97M-V": 1.7}, "spread_in_decades": 1.1}, {"celsius": 200, "log10_per_second": {"r²SCAN+rVV10": 3.6, "CCSD(T) on a cluster": 3.3, "HSE06-D3(BJ)": 3.0, "rev-vdW-DF2": 3.2, "RPBE": 1.8, "ωB97M-V": 3.9}, "spread_in_decades": 0.9}, {"celsius": 300, "log10_per_second": {"r²SCAN+rVV10": 5.1, "CCSD(T) on a cluster": 4.8, "HSE06-D3(BJ)": 4.6, "rev-vdW-DF2": 4.8, "RPBE": 3.6, "ωB97M-V": 5.3}, "spread_in_decades": 0.7}, {"celsius": 400, "log10_per_second": {"r²SCAN+rVV10": 6.1, "CCSD(T) on a cluster": 5.9, "HSE06-D3(BJ)": 5.7, "rev-vdW-DF2": 5.9, "RPBE": 4.9, "ωB97M-V": 6.3}, "spread_in_decades": 0.6}]}, {"of": "Backwards from the path's end over saddle 1. The molecule can desorb instead, so this doesn't rank gases by how readily they react. In CCSD(T) on a cluster another saddle or minimum gives a larger rise, so there the step is probably slower.", "rates": [{"celsius": 100, "log10_per_second": {"r²SCAN+rVV10": -0.2, "CCSD(T) on a cluster": 0.3, "HSE06-D3(BJ)": -0.4, "rev-vdW-DF2": -0.2, "RPBE": null, "ωB97M-V": 1.2}, "spread_in_decades": 1.6}, {"celsius": 200, "log10_per_second": {"r²SCAN+rVV10": 2.6, "CCSD(T) on a cluster": 3.0, "HSE06-D3(BJ)": 2.4, "rev-vdW-DF2": 2.5, "RPBE": null, "ωB97M-V": 3.7}, "spread_in_decades": 1.3}, {"celsius": 300, "log10_per_second": {"r²SCAN+rVV10": 4.4, "CCSD(T) on a cluster": 4.7, "HSE06-D3(BJ)": 4.3, "rev-vdW-DF2": 4.4, "RPBE": null, "ωB97M-V": 5.3}, "spread_in_decades": 1.0}, {"celsius": 400, "log10_per_second": {"r²SCAN+rVV10": 5.7, "CCSD(T) on a cluster": 5.9, "HSE06-D3(BJ)": 5.6, "rev-vdW-DF2": 5.6, "RPBE": null, "ωB97M-V": 6.4}, "spread_in_decades": 0.8}]}]}, "states": {"about": "All of these are r²SCAN+rVV10's, unless a key names another method. An atom's number is its place in the cell, and a bonded neighbour is any atom within about 1.3 times the sum of the covalent radii, which at a saddle can be a mere contact. Energies count from the surface before the step, with any arriving gas far away. An imaginary wavenumber is from DFT's curvature along a direction that the optimiser's model gave, so its size is a lower limit. Stiff vibrations are the harmonic ones above 1300 cm⁻¹, of the atoms around the reacting bonds alone. A slab's gap and edges are those of the whole thin slab at its k-points, surface states and underside included, so they aren't the material's own. Where a molecule has no bound empty level, its LUMO is a state of its box. The dipole is the whole cell's, and is positive where its positive end is on top.", "in_order": [{"state": "the surface before the step", "is": "a minimum", "lengths_Å": {"H108–Cl123": 2.46, "O104–H108": 0.96, "Si112–Cl123": 2.05}, "stiff_vibrations_per_cm": [1429, 3006, 3052, 3785], "bonded_neighbours_Å": {"O104": "H108 0.96, Si81 1.61", "H108": "O104 0.96", "Si112": "O98 1.62, C115 1.84, Cl123 2.05, Cl124 2.06", "Cl123": "Si112 2.05"}, "bader_charges_e": {"O104": -1.46, "H108": 0.62, "Si112": 3.08, "Cl123": -0.77}, "gap_eV": {"r²SCAN+rVV10": 6.51, "HSE06-D3(BJ)": 7.37}, "band_edges_from_the_vacuum_eV": {"r²SCAN+rVV10": {"highest_filled": -7.94, "lowest_empty": -1.43}, "HSE06-D3(BJ)": {"highest_filled": -8.59, "lowest_empty": -1.22}}, "dipole_e_Å": 0.02}, {"state": "the arriving gas", "is": "a molecule of H₂O", "lengths_Å": {"O125–H126": 0.96}, "stiff_vibrations_per_cm": [1642, 3811, 3913], "bonded_neighbours_Å": {"O125": "H126 0.96, H127 0.96", "H126": "O125 0.96"}, "bader_charges_e": {"O125": -1.13, "H126": 0.57}, "homo_lumo_gap_eV": {"r²SCAN+rVV10": 7.22, "HSE06-D3(BJ)": 7.97}}, {"state": "the adsorbed complex", "is": "a minimum off the path, the lowest that was found with the gas whole, which may lie at another site", "energy_eV": -0.74, "lengths_Å": {"O125–H126": 0.98, "H126–O105": 1.74, "O125–H103": 1.77}, "stiff_vibrations_per_cm": [1427, 1661, 2995, 3056, 3412, 3798, 3854], "bonded_neighbours_Å": {"H103": "O100 0.97", "O105": "H109 0.97, Si82 1.63", "O125": "H127 0.96, H126 0.98", "H126": "O125 0.98"}, "bader_charges_e": {"H103": 0.65, "O105": -1.46, "O125": -1.21, "H126": 0.65, "sum over the atoms from the gas": 0.03}, "gap_eV": {"r²SCAN+rVV10": 6.42, "HSE06-D3(BJ)": 7.19}, "dipole_e_Å": 0.27}, {"state": "the path's start", "is": "a minimum", "energy_eV": -0.48, "lengths_Å": {"Si112–O125": 3.79, "H126–O104": 3.35, "H108–Cl123": 3.23, "O125–H126": 0.96, "O104–H108": 0.98, "Si112–Cl123": 2.05}}, {"state": "saddle 1", "is": "a saddle", "energy_eV": 0.04, "lengths_Å": {"Si112–O125": 2.36, "H126–O104": 1.92, "H108–Cl123": 4.13, "O125–H126": 0.97, "O104–H108": 0.96, "Si112–Cl123": 2.07}, "angles_deg": {"H126–O125–Si112": 109, "Cl123–Si112–O125": 77, "O125–H126–O104": 177, "H108–O104–H126": 116, "O104–H108–Cl123": 69, "Si112–Cl123–H108": 100}, "imaginary_wavenumber_per_cm": 108, "stiff_vibrations_per_cm": [1431, 1654, 3000, 3044, 3575, 3666, 3860], "bonded_neighbours_Å": {"O104": "H108 0.96, Si81 1.64", "H108": "O104 0.96", "Si112": "O98 1.63, C115 1.86, Cl123 2.07, Cl124 2.13", "Cl123": "Si112 2.07", "O125": "H126 0.97, H127 0.97", "H126": "O125 0.97"}, "bader_charges_e": {"O104": -1.44, "H108": 0.62, "Si112": 3.07, "Cl123": -0.78, "O125": -1.23, "H126": 0.62}, "gap_eV": {"r²SCAN+rVV10": 5.5, "HSE06-D3(BJ)": 6.3}, "dipole_e_Å": -0.3}, {"state": "intermediate 1", "is": "a minimum", "energy_eV": -0.17, "lengths_Å": {"Si112–O125": 1.79, "H126–O104": 1.6, "H108–Cl123": 2.18, "O125–H126": 1.02, "O104–H108": 0.97, "Si112–Cl123": 2.32}}, {"state": "saddle 2", "is": "a saddle", "energy_eV": -0.11, "lengths_Å": {"Si112–O125": 1.74, "H126–O104": 1.37, "H108–Cl123": 1.89, "O125–H126": 1.1, "O104–H108": 1.01, "Si112–Cl123": 2.76}, "angles_deg": {"H126–O125–Si112": 121, "Cl123–Si112–O125": 82, "O125–H126–O104": 176, "H108–O104–H126": 92, "O104–H108–Cl123": 149, "Si112–Cl123–H108": 92}, "imaginary_wavenumber_per_cm": 76, "stiff_vibrations_per_cm": [1444, 1600, 1731, 2937, 3050, 3111, 3122], "bonded_neighbours_Å": {"O104": "H108 1.01, Si81 1.65", "H108": "O104 1.01", "Si112": "O98 1.60, O125 1.74, C115 1.85, Cl124 2.16", "Cl123": "none", "O125": "H127 1.00, H126 1.10, Si112 1.74", "H126": "O125 1.10"}, "bader_charges_e": {"O104": -1.46, "H108": 0.63, "Si112": 3.08, "Cl123": -0.72, "O125": -1.42, "H126": 0.67}, "gap_eV": {"r²SCAN+rVV10": 5.72, "HSE06-D3(BJ)": 6.53}, "dipole_e_Å": 0.01}, {"state": "the path's end", "is": "a minimum", "energy_eV": -0.81, "lengths_Å": {"Si112–O125": 1.64, "H126–O104": 0.99, "H108–Cl123": 1.37, "O125–H126": 1.7, "O104–H108": 1.51, "Si112–Cl123": 5.13}, "stiff_vibrations_per_cm": [1429, 1850, 2990, 3059, 3239, 3525], "bonded_neighbours_Å": {"O104": "H126 0.99, Si81 1.64", "H108": "Cl123 1.37", "Si112": "O98 1.61, O125 1.64, C115 1.83, Cl124 2.07", "Cl123": "H108 1.37", "O125": "H127 0.98, Si112 1.64", "H126": "O104 0.99"}, "bader_charges_e": {"O104": -1.46, "H108": 0.47, "Si112": 3.16, "Cl123": -0.51, "O125": -1.46, "H126": 0.66}, "gap_eV": {"r²SCAN+rVV10": 6.41, "HSE06-D3(BJ)": 7.23}, "dipole_e_Å": -0.02}, {"state": "the surface after the step", "is": "a minimum", "lengths_Å": {"Si112–O125": 1.63, "H126–O104": 0.97, "O125–H126": 1.86}, "stiff_vibrations_per_cm": [1435, 2991, 3061, 3553, 3594], "bonded_neighbours_Å": {"O104": "H126 0.97, Si81 1.61", "Si112": "O98 1.62, O125 1.63, C115 1.83, Cl124 2.08", "O125": "H127 0.98, Si112 1.63", "H126": "O104 0.97"}, "bader_charges_e": {"O104": -1.48, "Si112": 3.16, "O125": -1.47, "H126": 0.64}, "gap_eV": {"r²SCAN+rVV10": 6.32, "HSE06-D3(BJ)": 7.13}, "band_edges_from_the_vacuum_eV": {"r²SCAN+rVV10": {"highest_filled": -7.79, "lowest_empty": -1.48}, "HSE06-D3(BJ)": {"highest_filled": -8.46, "lowest_empty": -1.33}}, "dipole_e_Å": 0.04}, {"state": "the leaving gas", "is": "a molecule of HCl", "lengths_Å": {"H108–Cl123": 1.28}, "stiff_vibrations_per_cm": [2969], "bonded_neighbours_Å": {"H108": "Cl123 1.28", "Cl123": "H108 1.28"}, "bader_charges_e": {"H108": 0.29, "Cl123": -0.29}, "homo_lumo_gap_eV": {"r²SCAN+rVV10": 7.77, "HSE06-D3(BJ)": 8.29}}]}, "structures": {"about": "Positions in Å of the reacting groups and the atoms that hold them, with the vacuum along +z. The slab is periodic in its plane, so two bonded atoms may be printed a cell apart. The minima and saddles are r²SCAN+rVV10's.", "the path's start": "Si81 5.12 12.26 12.80; O98 1.09 11.08 13.95; O104 4.84 11.50 14.19; H108 4.33 12.05 14.83; Si112 0.60 10.89 15.47; C115 -0.82 9.77 15.82; Cl123 2.22 10.32 16.58; Cl124 0.00 12.76 16.17; O125 3.47 13.36 15.61; H126 3.05 13.19 16.46; H127 2.84 13.92 15.12", "saddle 1": "Si81 5.14 12.29 12.77; O98 1.20 11.13 13.91; O104 4.90 11.64 14.26; H108 5.67 11.51 14.81; Si112 0.81 11.13 15.49; C115 -0.65 10.00 15.76; Cl123 2.22 10.24 16.70; Cl124 -0.20 12.90 16.12; O125 2.54 12.73 15.53; H126 3.34 12.35 15.13; H127 2.34 13.54 15.03", "saddle 2": "Si81 5.16 12.41 12.81; O98 1.08 10.99 13.88; O104 4.80 12.00 14.37; H108 4.66 11.04 14.62; Si112 1.36 11.40 15.41; C115 0.98 10.23 16.79; Cl123 3.52 9.68 15.29; Cl124 -0.24 12.79 15.77; O125 2.61 12.60 15.36; H126 3.60 12.38 14.92; H127 2.29 13.48 15.01", "the path's end": "Si81 5.15 12.29 12.80; O98 1.23 11.22 13.72; O104 4.92 11.72 14.32; H108 5.73 10.77 15.16; Si112 1.53 11.44 15.29; C115 2.09 9.88 16.07; Cl123 6.37 9.89 15.98; Cl124 -0.24 12.16 16.09; O125 2.66 12.61 15.46; H126 4.15 12.10 14.81; H127 2.38 13.49 15.13"}, "run_times": ["search for the lowest product with the learned potential PET-MAD and D3(BJ), 2 runs (126 to 127 atoms): 444 to 834 s each on 16 vCPUs (AMD EPYC, Intel Xeon).", "first guesses at the step's saddles with the learned potential PET-MAD and D3(BJ), 2 runs (126 to 127 atoms): 289 to 746 s each on 16 vCPUs (AMD EPYC, Intel Xeon).", "relaxations with a learned potential, and not DFT, 3 runs (124 to 127 atoms): 26 to 52 s each on one shared H100.", "checks of the proposed structures with the learned potential PET-MAD and D3(BJ), 3 runs (126 to 127 atoms): 37 to 905 s each on 8 vCPUs (AMD EPYC, Intel Xeon).", "r²SCAN+rVV10 relaxation in our DFT code, with the learned potential PET-MAD choosing the steps, 16 runs (112 to 127 atoms): 32 to 203 s each on 16 vCPUs (AMD EPYC, Intel Xeon).", "r²SCAN+rVV10 single point in our DFT code, with a search for lower electronic states, 21 runs (112 to 127 atoms): 43 to 122 s each on 16 vCPUs (AMD EPYC, Intel Xeon).", "r²SCAN+rVV10 relaxation of a molecule in our DFT code, with the learned potential PET-MAD choosing the steps, 3 runs (2 to 14 atoms): 12 to 34 s each on 8 vCPUs (AMD EPYC).", "r²SCAN+rVV10 single point of a molecule in our DFT code, with a search for lower electronic states, 3 runs (2 to 14 atoms): 15 to 44 s each on 8 vCPUs (AMD EPYC).", "search for the step's paths with the learned potential PET-MAD and D3(BJ) (127 atoms): 10,011 s on 16 vCPUs (AMD EPYC).", "searches for saddles and their ends with a learned potential, and not DFT, 3 runs (127 atoms): 49 to 493 s each on one shared H100.", "turning groups about their bonds, with no energies: 3 s on 4 vCPUs (AMD EPYC).", "r²SCAN+rVV10 search for saddles and their ends in our DFT code, with the learned potential PET-MAD choosing the steps (127 atoms): 2,630 s on 16 vCPUs (AMD EPYC).", "rev-vdW-DF2 single point in our DFT code, with a search for lower electronic states, 2 runs (124 to 125 atoms): 61 to 70 s each on 16 vCPUs (Intel Xeon).", "RPBE single point in our DFT code, with a search for lower electronic states, 2 runs (124 to 125 atoms): 41 to 42 s each on 16 vCPUs (AMD EPYC, Intel Xeon).", "HSE06-D3(BJ) single point in our DFT code, with a search for lower electronic states, 2 runs (124 to 125 atoms): 17 s each on one H200.", "ωB97M-V single point in our DFT code, with a search for lower electronic states, 2 runs (124 to 125 atoms): 26 to 29 s each on one H200.", "rev-vdW-DF2 single point of a molecule in our DFT code, with a search for lower electronic states, 2 runs (2 to 3 atoms): 11 to 55 s each on 8 vCPUs (AMD EPYC, Intel Xeon).", "RPBE single point of a molecule in our DFT code, with a search for lower electronic states, 2 runs (2 to 3 atoms): 6 to 11 s each on 8 vCPUs (AMD EPYC).", "HSE06-D3(BJ) single point of a molecule in our DFT code, with a search for lower electronic states, 2 runs (2 to 3 atoms): 12 to 16 s each on 8 vCPUs (AMD EPYC).", "ωB97M-V single point of a molecule in our DFT code, with a search for lower electronic states, 2 runs (2 to 3 atoms): 34 to 54 s each on 8 vCPUs (AMD EPYC, Intel Xeon).", "rev-vdW-DF2 single points on 5 structures in our DFT code, with a search for lower electronic states (127 atoms): 213 s on 16 vCPUs (AMD EPYC).", "RPBE single points on 5 structures in our DFT code, with a search for lower electronic states (127 atoms): 121 s on 16 vCPUs (AMD EPYC).", "HSE06-D3(BJ) single points on 5 structures in our DFT code, with a search for lower electronic states (127 atoms): 76 s on one H100.", "ωB97M-V single points on 5 structures in our DFT code, with a search for lower electronic states (127 atoms): 266 s on one H100.", "r²SCAN+rVV10 force constants by finite differences in our DFT code, 6 runs (124 to 127 atoms): 647 to 2,060 s each on 16 vCPUs (AMD EPYC, Intel Xeon).", "r²SCAN+rVV10 force constants by finite differences in our DFT code, 2 runs (2 to 3 atoms): 35 to 41 s each on 8 vCPUs (AMD EPYC).", "single points of a molecule or a capped cluster in HSE06-D3(BJ), ωB97M-V, r²SCAN+rVV10, in a triple-zeta basis, in our DFT code, 8 runs (2 to 18 atoms): 4 to 33 s each on 8 vCPUs (AMD EPYC, Intel Xeon).", "CCSD(T) of a molecule or a capped cluster in a triple-zeta basis, with MP2 in a quadruple-zeta one, in our DFT code, 6 runs (15 to 18 atoms): 43 to 86 s each on 16 vCPUs (AMD EPYC, AMD EPYC 9755).", "CCSD(T) of a molecule or a capped cluster in a triple-zeta basis, with MP2 in a quadruple-zeta one, in our DFT code, 2 runs (2 to 3 atoms): 4 s each on 8 vCPUs (AMD EPYC, Intel Xeon)."]}